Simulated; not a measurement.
{"formula": "YScO3", "space_group": "Pnma", "property": "electric field gradients and quadrupole couplings", "method": {"name": "r²SCAN", "program": "dft", "known_error": "In our tests on 74 crystals, 83 quadrupole couplings of various elements lay typically 10% from the measured ones, and within 25% four times in five, though small ones can be far off."}, "notes": ["The gradients are for atoms at rest. Vzz is the tensor's principal value of largest size. A coupling is the size of eQVzz/h, for the isotope's tabulated quadrupole moment Q (Stone, IAEA, INDC(NDS)-0833, 2021). A site's number counts its element's sites in the structure's order.", "The remaining notes are on the crystal's structure and ground state.", "The gap in r²SCAN is typically 20 to 30% too narrow, by our tests."], "caution": "Some of these results are doubtful; see the notes after them.", "structure": {"cell": {"a": 5.712, "b": 7.912, "c": 5.42}, "sites": [["Y", "4c", 0.0631, 0.25, 0.4801], ["Sc", "4a", 0, 0, 0], ["O", "4c", 0.4433, 0.25, 0.6294], ["O", "8d", 0.194, 0.5678, 0.6912]], "relaxed_in": "r²SCAN", "starting_structure": "a calculated one from the Materials Project"}, "values": {"sites": {"Y": {"Vzz_1e21_V_per_m2": -9.49, "asymmetry": 0.75}, "Sc": {"Vzz_1e21_V_per_m2": 1.53, "asymmetry": 0.9, "Vzz_axis": "at 79° to its shortest bond (to O)", "isotope": "45Sc", "quadrupole_coupling_size_MHz": 8.13, "highest_NQR_line_MHz": 1.59}, "O1": {"Vzz_1e21_V_per_m2": -0.82, "asymmetry": 0.51, "isotope": "17O", "quadrupole_coupling_size_MHz": 0.506, "highest_NQR_line_MHz": 0.145}, "O2": {"Vzz_1e21_V_per_m2": 2.25, "asymmetry": 0.41, "isotope": "17O", "quadrupole_coupling_size_MHz": 1.39, "highest_NQR_line_MHz": 0.405}}}, "ground_state": {"method": "r²SCAN", "program": "dft", "energy_above_hull_meV_per_atom": 15, "magnetic_order": "none"}, "notes_on_the_results": {"notes": ["Where the asymmetry is near 1, Vzz's sign and axis say little."]}, "run_times": {"this_property": ["r²SCAN single point with electric field gradients (20 atoms, 150 k-points): 9 s on 4 vCPUs (AMD EPYC)."]}}